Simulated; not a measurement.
{"series": "Capture at the levels of Cl_C in diamond", "what_changes": "the charge", "about": "These values are gathered from the members' own records, and the series may have further members that aren't given here. A pair of members is compared in the methods that have both. The methods disagree on it if two put it in opposite orders, each by more than any stated margin, and it's otherwise too close to tell if one is within that margin. Signs are counted likewise. A percentage is null where the mean size is within the margin. Agreement between methods doesn't show that they're right.", "quantities": [{"quantity": "the level above the valence band, in eV", "methods_and_checks": ["DFT, in supercells of 120 to 224 sites, with the screened hybrid HSE06, r²SCAN with 1/ε∞ of exact exchange (DD-r²SCAN), the middle-range hybrid HISS and plain r²SCAN. Each has its own band edges and its own curves, along the line between the two charges' minima. A small v is a vacancy. HSE06's levels passed their lab check, missing 55 measured ones, mostly in Si, Ge and GaN, by 0.13 eV on average (10% of the gap), while HISS's and r²SCAN's failed it. HSE06's differences within a host missed by 0.14 eV, nearly their own mean size, its only three in oxides were about 0.4 eV too shallow, and no gate oxide or silicon nitride was checked."], "members": [{"member": "(+2/+1)", "note": "Its own record has further notes.", "DD-r²SCAN": 1.23, "HISS": 1.48, "r²SCAN": 0.69}, {"member": "(+1/0)", "note": "Its own record has further notes.", "HSE06": 2.69, "DD-r²SCAN": 2.75, "HISS": 3.13, "r²SCAN": 2.08}, {"member": "(0/-1)", "note": "Its own record has further notes.", "HSE06": 3.97, "DD-r²SCAN": 4.2, "HISS": 4.55, "r²SCAN": 3.42}, {"member": "(-1/-2)", "note": "Its own record has further notes. It's outside the gap in r²SCAN.", "HSE06": 5.23, "DD-r²SCAN": 5.46, "HISS": 5.83, "r²SCAN": 4.62}]}, {"quantity": "the mean of the two charges' relaxation energies, in eV", "methods_and_checks": ["DFT, in supercells of 120 to 224 sites, with the screened hybrid HSE06, r²SCAN with 1/ε∞ of exact exchange (DD-r²SCAN), the middle-range hybrid HISS and plain r²SCAN. Each has its own band edges and its own curves, along the line between the two charges' minima. A small v is a vacancy. These missed their lab check: 20 in HSE06, mostly in GaN, were too large by 0.17 eV on average (53% of their mean), as an offset and not a factor, though changes within a host were good to 28%."], "members": [{"member": "(+2/+1)", "note": "Its own record has further notes.", "HSE06": 0.61, "DD-r²SCAN": 0.66, "HISS": 0.78}, {"member": "(+1/0)", "note": "Its own record has further notes.", "HSE06": 0.78, "DD-r²SCAN": 0.8, "HISS": 0.85, "r²SCAN": 0.7}, {"member": "(0/-1)", "note": "Its own record has further notes.", "HSE06": 0.45, "DD-r²SCAN": 0.45, "HISS": 0.49}, {"member": "(-1/-2)", "note": "Its own record has further notes.", "HSE06": 0.18, "DD-r²SCAN": 0.19, "HISS": 0.21, "r²SCAN": 0.13}]}, {"quantity": "the classical barrier to capturing an electron, in eV, where the level is in the gap and the curves give one under 2.5", "methods_and_checks": ["DFT, in supercells of 120 to 224 sites, with the screened hybrid HSE06, r²SCAN with 1/ε∞ of exact exchange (DD-r²SCAN), the middle-range hybrid HISS and plain r²SCAN. Each has its own band edges and its own curves, along the line between the two charges' minima. A small v is a vacancy. These missed their lab check: half of 16 in HSE06 were 0.12 to 2.3 eV where the measured activation energy is under 0.09, so a high one doesn't show that the real capture is slow."], "members": [{"member": "(+2/+1)", "note": "Its own record has further notes. HSE06's is over 2.5."}, {"member": "(+1/0)", "note": "Its own record has further notes. HSE06's, DD-r²SCAN's, HISS's and r²SCAN's rest on an extended curve."}, {"member": "(0/-1)", "note": "Its own record has further notes. HSE06's, HISS's and r²SCAN's rest on an extended curve."}, {"member": "(-1/-2)", "note": "Its own record has further notes.", "HSE06": 0.02, "DD-r²SCAN": 0.01, "HISS": 0.0}]}, {"quantity": "the classical barrier to capturing a hole, in eV, where the level is in the gap and the curves give one under 2.5", "methods_and_checks": ["DFT, in supercells of 120 to 224 sites, with the screened hybrid HSE06, r²SCAN with 1/ε∞ of exact exchange (DD-r²SCAN), the middle-range hybrid HISS and plain r²SCAN. Each has its own band edges and its own curves, along the line between the two charges' minima. A small v is a vacancy. These missed their lab check: half of 16 in HSE06 were 0.12 to 2.3 eV where the measured activation energy is under 0.09, so a high one doesn't show that the real capture is slow."], "members": [{"member": "(+2/+1)", "note": "Its own record has further notes. HSE06's is 0.2 to 0.5, by where the extension begins."}, {"member": "(+1/0)", "note": "Its own record has further notes. HSE06's, HISS's and r²SCAN's rest on an extended curve."}, {"member": "(0/-1)", "note": "Its own record has further notes. HSE06's is over 2.5."}, {"member": "(-1/-2)", "note": "Its own record has further notes. HSE06's is over 2.5."}]}]}